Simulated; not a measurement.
{"series": "Substitutional B at the 90° Shockley partial (double period) in diamond-cubic elements", "what_changes": "the host", "about": "These values are gathered from the members' own records, and the series may have further members that aren't given here. A pair of members is compared in the methods that have both. The methods disagree on it if two put it in opposite orders, each by more than any stated margin, and it's otherwise too close to tell if one is within that margin. Signs are counted likewise. A percentage is null where the mean size is within the margin. Agreement between methods doesn't show that they're right.", "quantities": [{"quantity": "the binding energy at the best place found, with the Fermi level at mid-gap unless a note says otherwise, in eV (positive for attraction)", "methods_and_checks": ["Plane-wave PAW DFT, on periodic arrays of dislocations 1 to 4 nm apart. r²SCAN relaxed the structures, and the other methods are single points. This kind of calculation missed its small check against measurements. In Si, r²SCAN binds neutral O 44% and neutral B 90% more strongly than measured, and neutral Au 53% more weakly, though measurements average over sites. A weaker check of sites, mostly against images of nitride alloys, passed with 9 of 10: in eight cases in GaN, AlN and diamond (four from one experiment) r²SCAN puts the solute on the observed side of the core, as its size alone would, and in GaN it picks the dislocation that gathers more Al, but not the one that gathers more Mg. Binding energies in other hosts, and the charge levels, are unchecked."], "members": [{"member": "diamond", "note": "Its charge is −1 at the core and −1 in the perfect crystal.", "r²SCAN": 0.89, "HSE06": 0.92, "dielectric-dependent r²SCAN hybrid": 0.93}, {"member": "Si", "note": "Its charge is −1 at the core and −1 in the perfect crystal.", "r²SCAN": 0.4, "HSE06": 0.4, "dielectric-dependent r²SCAN hybrid": 0.41}, {"member": "Ge", "note": "Its charge is −1 at the core and −1 in the perfect crystal. Its record lists doubts.", "r²SCAN": 0.36, "HSE06": 0.38, "dielectric-dependent r²SCAN hybrid": 0.37}], "agreement": {"margin": 0.03, "all methods": {"on_each_member's_sign": {"agree": 3, "disagree": 0}, "on_each_pair's_order": {"agree": 2, "disagree": 0, "too_close_to_tell": 1}}, "HSE06 against r²SCAN": {"on_each_member's_sign": {"agree": 3, "disagree": 0}, "on_each_pair's_order": {"agree": 2, "disagree": 0, "too_close_to_tell": 1}, "mean_difference": 0.0167, "mean_absolute_difference_as_percent_of_the_mean_size": 3.0, "mean_absolute_difference_in_changes_between_members_as_percent_of_their_mean_size": 5.7}, "dielectric-dependent r²SCAN hybrid against r²SCAN": {"on_each_member's_sign": {"agree": 3, "disagree": 0}, "on_each_pair's_order": {"agree": 3, "disagree": 0}, "mean_difference": 0.02, "mean_absolute_difference_as_percent_of_the_mean_size": 3.6, "mean_absolute_difference_in_changes_between_members_as_percent_of_their_mean_size": 5.7}}}]}